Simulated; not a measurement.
{"formula": "Sm2O3", "space_group": "C2/m", "property": "relaxed structure and ground state", "method": {"name": "SCAN", "program": "VASP 6.6.1", "in_general": "The crystal is relaxed with density functional theory in VASP, a plane-wave PAW code, using SCAN, a meta-GGA functional, with spin. DFT starts from a learned potential's guess (PET-MAD or PET-OMat) where that lies near the starting structure, and from the starting structure too where the guess goes far. A few collinear magnetic orders are tried wherever a moment survives, and the relaxation keeps the starting symmetry unless such an order lowers it. All this is at 0 K, for perfectly ordered crystals, without zero-point energy, spin–orbit coupling, a Hubbard U or long-range dispersion forces. VASP gives the energies, forces and stresses, and our own optimiser moves the atoms and the cell, with the stress corrected for the finite cutoff.", "caveats": ["Holding 4f in the core can leave false steps in formation energy against La and Lu, which keep it in the valence. We haven't measured them in SCAN. A frozen 4f shell overstates the lanthanides' contraction. In our r²SCAN tests against measured cells, insulators' volumes were typically 2% too large with Pr or Nd and 1 to 2% too small with Dy to Tm, against 0.5% too large with Y, La or Lu.", "Our PAW files hold the 4f electrons of Sm in the core, as those of a trivalent ion, so its 4f moments and levels are left out unless a method treats that shell by name."]}, "notes": ["Sm is calculated as trivalent, with its 4f electrons held in the core, so their moment and levels are left out.", "Holding 4f in the core can leave false steps in formation energy against La and Lu, which keep it in the valence. We haven't measured them in SCAN. A frozen 4f shell overstates the lanthanides' contraction. In our r²SCAN tests against measured cells, insulators' volumes were typically 2% too large with Pr or Nd and 1 to 2% too small with Dy to Tm, against 0.5% too large with Y, La or Lu."], "structure": {"cell": {"a": 14.181, "b": 3.607, "c": 8.828, "beta": 99.99}, "sites": [["Sm", "4i", 0.1345, 0, 0.489], ["Sm", "4i", 0.1906, 0, 0.1378], ["Sm", "4i", 0.4662, 0, 0.1884], ["O", "2a", 0, 0, 0], ["O", "4i", 0.0265, 0, 0.6556], ["O", "4i", 0.298, 0, 0.3736], ["O", "4i", 0.3247, 0, 0.0275], ["O", "4i", 0.3709, 0, 0.7152]], "relaxed_in": "SCAN", "starting_structure": "a measured one from the Crystallography Open Database", "before_relaxation": {"space_group": "C2/m", "cell": {"a": 14.197, "b": 3.627, "c": 8.856, "beta": 99.99}, "sites": [["Sm", "4i", 0.1346, 0, 0.49], ["Sm", "4i", 0.19, 0, 0.1378], ["Sm", "4i", 0.4663, 0, 0.1879], ["O", "2a", 0, 0, 0], ["O", "4i", 0.0259, 0, 0.6562], ["O", "4i", 0.2984, 0, 0.3738], ["O", "4i", 0.325, 0, 0.0265], ["O", "4i", 0.3711, 0, 0.7136]]}}, "values": {"volume_Å3_per_atom": 14.83, "density_g_per_cm3": 7.81, "formation_energy_eV_per_atom": -3.73, "band_gap_eV": 4.27, "least_direct_gap_eV": 4.41, "magnetic_order_without_4f_moments": "none"}, "measured": ["Measured at an unlisted temperature: a = 14.197 Å, b = 3.627 Å, c = 8.856 Å and β = 99.99° (Schleid and Meyer, Journal of the Less-Common Metals 149, 73, 1989; COD 1530724). The relaxed volume is 1.0% smaller. In the measured cell, the relaxed fractional coordinates put every atom within 0.02 Å of its measured place."], "notes_on_the_results": {"notes": ["Relaxed Sm₂O₃: space group C2/m, 15 atoms in the primitive cell, 14.83 Å³ per atom, 7.81 g/cm³", "Neighbours: Sm1 has 7 O at 2.29 to 2.69 Å. Sm2 has 7 O (6 at 2.28 to 2.47 and 1 at 2.76 Å). Sm3 has 7 O (6 at 2.25 to 2.55 and 1 at 3.12 Å). O1 has 6 Sm (4 at 2.55 and 2 at 2.76 Å). O2 and O4 have 4 Sm at 2.25 to 2.42 Å. O3 has 5 Sm (3 at 2.29 to 2.36, 1 at 2.69 and 1 at 3.12 Å). O5 has 5 Sm (1 at 2.32, 2 at 2.47 and 2 at 2.54 Å). The shortest Sm–Sm distance is 3.33 Å.", "Formation energy: −3.730 eV per atom, from rhombohedral Sm (space group R-3m) and O₂ molecules.", "Magnetism: no moments survive from a start with parallel spins. Sm's 4f moment is left out, since its 4f electrons are held in the core.", "Band gap (SCAN): 4.27 eV, indirect, from Γ to the zone-boundary point k = (1, 0, 0). The least direct gap is 4.41 eV, at a point near k = (0.82, 0, −0.13). Here k is in the reciprocal axes of the conventional cell."]}, "run_times": {"this_calculation": ["VASP, SCAN single point (15 atoms, 25 k-points, spin-polarised, light settings): 2.9 min on 4 vCPUs (Intel Xeon).", "VASP, SCAN single point (15 atoms, 108 k-points): 1.7 min on 16 vCPUs (Intel Xeon).", "The learned potential PET-OMat, finite-difference Hessian to precondition DFT's relaxation (15 atoms): 9 s on 4 vCPUs (Intel Xeon).", "VASP, SCAN relaxation (15 atoms, 25 k-points, 6 steps): 3.7 min on 16 vCPUs (AMD EPYC).", "VASP, SCAN single point with band energies (15 atoms, 60 k-points, bands at 133 k-points): 6.7 min on 16 vCPUs (AMD EPYC).", "Together these used 3.4 vCPU-hours."]}}